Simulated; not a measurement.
{"formula": "Ga8SbAs7", "space_group": "F-43m", "property": "phonon-limited carrier mobility", "of": {"carriers": "holes"}, "method": {"name": "An attempt at the Boltzmann equation with all phonons and electron–phonon matrix elements in PBEsol at the structure given", "program": "ABINIT 10.8.3"}, "notes": ["The remaining notes are on the crystal's structure and ground state.", "With spin–orbit coupling a gap in r²SCAN is usually too narrow, so it needn't be nearer the real one than the gap without."], "caution": "Some of these results are doubtful; see the notes after them.", "values": {"drift_mobility_300K_cm2_per_V_s": null}, "structure": {"cell": {"a": 11.455}, "sites": [["Ga", "16e", 0.1295, 0.1295, 0.1295], ["Ga", "16e", 0.6247, 0.6247, 0.6247], ["Sb", "4a", 0, 0, 0], ["As", "4b", 0.5, 0.5, 0.5], ["As", "24g", 0.0001, 0.25, 0.25]], "relaxed_in": "r²SCAN", "starting_structure": "an ordered model of a disordered alloy, made by putting other elements into a structure from the Materials Project or the Crystallography Open Database and relaxing it with the learned potential PET-OMat"}, "ground_state": {"method": "r²SCAN", "program": "our DFT code", "energy_above_hull_meV_per_atom": 18, "magnetic_order": "none"}, "notes_on_the_results": {"notes": ["No value is given, since we calculate the scattering in PBEsol, in which this crystal's valence and conduction bands overlap or lie under 0.1 eV apart, or else meet once spin–orbit coupling is added.", "The remaining notes are on the crystal's structure and ground state.", "Without spin–orbit coupling, a narrow gap in r²SCAN of a compound of Sb, Te, Hg or Tl can be too wide as well as too narrow."], "on_the_method": {"known_error": "It leaves out defects, dopants, polarons and two-phonon scattering, and our tests, in which ten mobilities came out 0.7 to 3.2 times those measured, had no run that failed a check, as this one did."}}, "run_times": {"this_property": ["ABINIT, PBEsol search for band valleys with its ground state (16 atoms): 18 min on 32 vCPUs (AMD EPYC)."]}}